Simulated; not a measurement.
{"formula": "Cs2Mg3GeAs4", "space_group": "C222", "property": "Bader charges", "method": {"name": "r²SCAN+rVV10, with Bader's analysis of the density", "program": "our DFT code", "known_error": "In our tests on over 100 crystals, our DFT code's and VASP's mean charges of an element differed by 0.01 e in the median, and by about 0.3 e at most, in perchlorates, where our DFT code's match a calculation with all the electrons."}, "notes": ["A Bader charge is not an oxidation state: in a salt it's usually smaller, and in an alloy it also counts how the atoms share the space.", "Our own script averages the atoms' charges, and gives any maximum of the density on a bond between two like atoms of a non-metal or metalloid to those atoms."], "caution": "The crystal's structure or ground state is in some doubt; see the notes after the results.", "structure": {"cell": {"a": 6.153, "b": 14.983, "c": 6.146}, "sites": [["Cs", "4k", 0.25, 0.25, 0.2483], ["Mg", "2a", 0, 0, 0], ["Mg", "2b", 0, 0.5, 0], ["Mg", "2c", 0.5, 0, 0.5], ["Ge", "2d", 0, 0, 0.5], ["As", "8l", 0.2334, 0.0987, 0.7332]], "relaxed_in": "r²SCAN+rVV10", "starting_structure": "a calculated one, made by putting other elements into a structure from the Materials Project or the Crystallography Open Database and relaxing it with the learned potential PET-OMat"}, "values": {"mean_charges_e": {"Cs": 0.77, "Mg": 1.59, "Ge": 0.34, "As": -1.66}, "mean_basin_volumes_Å3": {"Cs": 38.0, "Mg": 6.8, "Ge": 19.6, "As": 41.8}}, "ground_state": {"method": "r²SCAN+rVV10", "program": "our DFT code", "energy_above_hull_meV_per_atom": 0, "magnetic_order": "none"}, "notes_on_the_results": {"notes": ["The remaining notes are on the crystal's structure and ground state.", "At its size, the gap in r²SCAN+rVV10 is typically 20 to 40% too narrow, by our tests, and can be under half the real one."]}, "run_times": {"this_property": ["Our DFT code, r²SCAN+rVV10 single point with Bader charges (10 atoms, 144 k-points): 51 s on 4 vCPUs (Intel Xeon)."]}}